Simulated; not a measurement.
{"title": "A matched pair for the selective deposition of HfO₂: HfCp(NMe₂)₃, with no inhibitor, on Cu(111) and on H-terminated SiC", "precursor": "HfCp(NMe₂)₃ [(cyclopentadienyl)tris(dimethylamido)hafnium]", "series": ["Selective deposition: each precursor, with no inhibitor, on two surfaces. The first is bare Cu(111), and the second is 4H-SiC(0001), with one H on each top Si atom", "Selective deposition: HfCp(NMe₂)₃ [(cyclopentadienyl)tris(dimethylamido)hafnium], with no inhibitor, on two surfaces. The first is bare Cu(111), and the second is each member in turn"], "method": "Plane-wave PAW DFT, on periodic slabs. Learned potentials quenched any glass and proposed the poses and paths, and r²SCAN+rVV10 refined the lowest, so it gives the structures, bond lengths and charges. The other functionals' energies are single points on those structures, with hybrids only where the slab has a gap. A lower pose or path may exist, and only a few sorts of first reaction were searched.", "known_errors": "Such calculations failed our test of whether they predict a measured selectivity. A kinetic rule, which we fixed beforehand, turned their energies into a call of growth on one surface, on the other, or with no selectivity. It was right for 22 of 50 published cases (44%), where always saying “no selectivity” is right for 25. Of the 25 selective cases it got 6 and had 3 backwards, and it called 9 of the other 25 selective. Where all the functionals agreed it was right for 19 of 38. On 24 further cases it got 11, as does that same guess. This tests the slabs, the energies and that rule together, and says nothing of any one energy's accuracy. The simpler comparisons of rates that are given here weren't tested themselves, and neither they nor the methods' agreement should be read as a forecast of whether or where a film grows. Each surface is one small, ideal patch, which is taken to stay as it is. A rate is that of the most reactive site that was found, however scarce, so a face with few such sites can seem as reactive as one with many. Steps, grain boundaries, dirt, later reactions, the precursor's decomposition in the gas and the growth of nuclei are left out, so a ratio of first steps' rates isn't a film's selectivity. This method's transition states missed our check against measurements: r²SCAN+rVV10 put 18 of 19, mostly of small molecules on silicon and metals, lower against the gas than experiments do, and was off by 0.38 eV on average (76% of their mean size, or 3.7 decades in a rate at 250 °C), and rev-vdW-DF2 by 0.30 eV (59%). A second check judged r²SCAN+rVV10's mean errors by pass marks that we fixed beforehand. Its measurements are mostly of small molecules, and its desorptions mostly of weakly bound ones, near 200 K. The 55 free-energy barriers to desorption from metals were 22% off, mostly too high, which passes, but is no better than guessing one value for all (rev-vdW-DF2 was 30% off, mostly too low, and misses). Without Au and Ag r²SCAN+rVV10's error is 32%, which would miss. The 31 on bare oxides and graphite were 18% off, which passes (rev-vdW-DF2 was 29% off, and misses). The 20 prefactors of desorption were 1.5 decades off, mostly too high, which only just passes, but is no better than guessing one value for all. The 16 free-energy barriers to a first reaction on metals were 26% off, mostly too low, which misses (rev-vdW-DF2 was 26% off, mostly too low, and misses). The 14 free-energy barriers to a layer's decomposition on metals were 51% off, mostly too high, which misses, and is no better than guessing one value for all (rev-vdW-DF2 was 50% off, and misses). The worst was four times too high, in a perfect layer that left its fragments no free site, and 3 more layers gave no value. The 10 chances that a precursor reacts at a collision were 4.2 decades off, too high in 8, which misses, and is no better than guessing one value for all (rev-vdW-DF2 was 4.0 decades off, too high in 8, and misses). About half of those references are our estimates from the dose that saturates a face, whereas the calculation is for its best site. The 12 chances that H₂ or CH₄ reacts at a collision with a metal were 1.6 decades off, too high in 12, which passes (rev-vdW-DF2 was 1.0 decades off, too high in 10, and passes). The 43 full layers' densities were 27% off, which misses. On metals the outcome was right for 42 of 43 molecules that react on heating, and 18 of 27 that leave whole, which misses. Another 5 of its slowest cases hadn't ended. No rate was checked for a precursor of Mo, Ru or Hf, on a native oxide, or for any precursor on a layer.", "definitions": "Energies are electronic ones, in eV, with no zero-point term. A binding energy, a top and a reaction energy count from the surface and the molecule apart, and are negative where they lie lower. A reaction's top is its highest saddle, or what stands in for one, and its products may lie higher still. Its barrier is that top above the whole molecule's bound state, as it's given. No barrier was searched between that state and the gas or a path's start, so the desorption barrier is taken as the binding's size. A reaction's values are those of the site where its path was followed, and its product may lie lower at another. A table of the fastest reaction's rates takes each method's own fastest at each temperature. A star marks what is bound to the surface, and ·H a molecule or ligand that has taken up a hydrogen.", "rates": {"about": "Rates are by transition-state theory, from each named method's energies on r²SCAN+rVV10's structures, with a value for each temperature. The spread is the range of the methods' logarithms. rev-vdW-DF2 and optB88-vdW are close kin, so their agreement shows little. Gases are ideal, with their translation, rigid rotation, symmetry number and spin. Calculated vibrations are r²SCAN+rVV10's harmonic ones, of the whole molecule and of the surface's light atoms that it engages. A small imaginary one counts as real, and any under 50 cm⁻¹ is raised to that. Estimated vibrations come from a rule of ours, which turns a gas's rigid motions into soft vibrations and is fitted to calculated ones, so their prefactors are only typical ones. On 919 calculated states, most of them outside that fit, it misses the free energy's thermal part by 12% on average (about 13-fold in a rate at 280 °C), and by far more with bulky ligands, so it's shifted to match a like calculated state where there is one. Every site is taken to cover 0.2 nm², to match the calculated one, to ignore its neighbours and to trap each molecule that strikes it while it's empty. Desorption follows from that by detailed balance. “At once” marks a constant over kT/h, about 10¹³ s⁻¹, where this theory fails and no spread is given. A reaction's rate is how fast an unreacted site is converted for good, if that were its only reaction. A product can fall back until its by-product leaves, or until a further step uses it up, which is assumed to take a second. Only the time that a site spends unreacted is counted, so a rate can exceed that step's. An H atom that splits off an arriving molecule on a metal is assumed not to return. The rate includes the wait for a molecule, so it can't exceed the collisions, and methods that all reach that limit may still differ on the barrier. Tunnelling, other conformers and a weakly bound molecule's free gliding are left out, so the spread isn't the whole error. These are single steps on an ideal face, and not rates of growth.", "celsius": [150, 250, 350], "pressures_Pa": {"precursor": 10}}, "surfaces": {"Cu(111)": {"is": "bare Cu(111)", "work_function_eV": {"r²SCAN+rVV10": 4.93}}, "H-terminated SiC": {"is": "4H-SiC(0001), with one H on each top Si atom", "note": "It ends on a hexagonally stacked bilayer, which is one of this polytype's two sorts of terrace.", "slab's_band_edges_from_the_vacuum_eV": {"r²SCAN+rVV10": {"highest_filled": -6.14, "lowest_empty": -3.3}, "HSE06-D3(BJ)": {"highest_filled": -6.51, "lowest_empty": -3.08}}}}, "precursor_on_the_clean_surfaces": {"Cu(111)": {"cell": "0.88 nm², 64 atoms before the gas, 4×4 k-points and 510 eV", "doubts": ["Some of these results are doubtful; see the notes after them."], "whole_molecule": {"held_by": "3 bonds between its N and the face's Cu and 3 bonds between its Hf and the face's Cu", "shortest_distances_Å": {"its N to the face's Cu": 2.24, "its Hf to the face's Cu": 3.09}, "its_most_stretched_bond": "Hf–N, by 4%", "bader_charge_of_the_bound_molecule_e": 0.0, "binding_energy_eV": {"r²SCAN+rVV10": -1.37, "rev-vdW-DF2": -0.8, "optB88-vdW": -1.01, "spread": "0.57 eV (42%)"}, "vibrations": "calculated", "desorption": {"log10_prefactor_per_second_at_250_C": 21.4, "log10_rate_constant_per_second": {"r²SCAN+rVV10": [5.9, 8.9, 10.8], "rev-vdW-DF2": [12.6, "at once", "at once"], "optB88-vdW": [10.1, 12.3, "at once"], "spread": [6.7, null, null]}}}, "fastest_reaction_by_r²SCAN+rVV10_at_250_C": {"equation": "HfCp(NMe₂)₃ → C₁₁H₂₂HfN₃* + H*, by C–H scission", "doubts": ["Some of these results are doubtful; see the notes after them."], "sort": "scission of one of its C–H bonds", "lengths_at_its_top_Å": {"C–H, parting": 1.83}, "bader_charge_of_the_gas's_atoms_at_its_end_e": 0.03, "barrier_eV": {"r²SCAN+rVV10": 0.72, "rev-vdW-DF2": 0.46, "optB88-vdW": 0.47, "spread": "0.26 eV (36%)"}, "top_eV": {"r²SCAN+rVV10": -0.64, "rev-vdW-DF2": -0.34, "optB88-vdW": -0.53, "spread": "0.30 eV (47%)"}, "reaction_energy_eV": {"r²SCAN+rVV10": -0.87, "rev-vdW-DF2": -0.5, "optB88-vdW": -0.7, "spread": "0.37 eV (43%)"}, "vibrations": "calculated", "notes_on_the_results": {"doubts": ["By r²SCAN+rVV10 at 250 °C its H could return within a second, so its rate holds only if that H is carried off."]}}, "log10_rate_of_the_fastest_reaction_per_site_per_second": {"r²SCAN+rVV10": [4.1, 3.9, 3.3], "rev-vdW-DF2": [2.5, 1.6, 0.9], "optB88-vdW": [4.0, 3.3, 2.5], "spread": [1.6, 2.3, 2.4]}, "other_reactions": [{"equation": "HfCp(NMe₂)₃ → Hf(C₅H₅)(NMe₂)₂* + NMe₂*", "doubts": ["Some of these results are doubtful; see the notes after them."], "r²SCAN+rVV10": {"top_eV": -0.77, "reaction_energy_eV": -1.3}, "notes_on_the_results": {"doubts": ["At 250 °C its product mostly falls back.", "On its path the molecule comes near its periodic image, so the values include that contact."]}}, {"equation": "HfCp(NMe₂)₃ → Hf(NMe₂)₃* + C₅H₅*", "doubts": ["Some of these results are doubtful; see the notes after them."], "r²SCAN+rVV10": {"top_eV": -0.23, "reaction_energy_eV": -1.75}, "notes_on_the_results": {"doubts": ["Another proposed path, which might be lower, came to nothing in DFT.", "On its path the molecule comes near its periodic image, so the values include that contact.", "Its reaction energy is that of a lower form of the product, to which no way was calculated."]}}], "notes_on_the_results": {"doubts": ["The bound molecule comes within 2.3 Å of its periodic image, so its energy includes that contact."]}}, "H-terminated SiC": {"cell": "0.98 nm², 120 atoms before the gas, 1×1 k-points and 510 eV", "whole_molecule": {"held_by": "no bond or hydrogen bond, going by distances", "shortest_distances_Å": {"its H to the face's H": 2.26}, "bader_charge_of_the_bound_molecule_e": -0.01, "binding_energy_eV": {"r²SCAN+rVV10": -0.6, "rev-vdW-DF2": -0.58, "optB88-vdW": -0.83, "HSE06-D3(BJ)": -0.8, "ωB97M-V": -0.78, "spread": "0.25 eV (42%)"}, "vibrations": "calculated", "desorption": {"log10_rate_constant_per_second": {"r²SCAN+rVV10": [12.7, "at once", "at once"], "rev-vdW-DF2": ["at once", "at once", "at once"], "optB88-vdW": [10.0, 11.6, 12.7], "HSE06-D3(BJ)": [10.4, 12.0, 13.0], "ωB97M-V": [10.7, 12.2, "at once"]}}}, "fastest_reaction_by_r²SCAN+rVV10_at_250_C": {"equation": "Si–H* + HfCp(NMe₂)₃ → Si–Hf(C₅H₅)(NMe₂)₂* + HNMe₂", "doubts": ["Some of these results are doubtful; see the notes after them."], "sort": "exchange of its NMe₂ with the face's Si–H", "lengths_at_its_top_Å": {"Si–H, parting": 2.94, "H–N, forming": 1.03, "Hf–Si, forming": 3.68}, "barrier_eV": {"rev-vdW-DF2": 1.74, "optB88-vdW": 1.75, "HSE06-D3(BJ)": 1.67, "ωB97M-V": 1.78}, "top_eV": {"rev-vdW-DF2": 1.16, "optB88-vdW": 0.92, "HSE06-D3(BJ)": 0.87, "ωB97M-V": 1.01}, "reaction_energy_with_the_by_product_in_the_gas_eV": {"r²SCAN+rVV10": 0.9, "rev-vdW-DF2": 0.87, "optB88-vdW": 0.74, "HSE06-D3(BJ)": 0.46, "ωB97M-V": 0.64, "spread": "0.44 eV (49%)"}, "vibrations": "calculated and estimated", "log10_prefactor_per_second_at_250_C": 10.5, "notes_on_the_results": {"doubts": ["A constrained structure stands in for its transition state, so its rate is rough."]}}, "log10_rate_of_the_fastest_reaction_per_site_per_second": {"rev-vdW-DF2": [-19.7, -16.7, -14.7], "optB88-vdW": [-16.7, -14.4, -12.7], "HSE06-D3(BJ)": [-16.1, -13.9, -12.3], "ωB97M-V": [-17.8, -15.2, -13.5]}, "other_reactions": [{"equation": "Si–H* + HfCp(NMe₂)₃ → Si–NMe₂* + HfH(C₅H₅)(NMe₂)₂", "r²SCAN+rVV10": {"top_eV": 2.23, "reaction_energy_with_the_by_product_in_the_gas_eV": 0.74}}]}}, "comparison": {"about": "These are calculated steps on ideal slabs, and no forecast of whether or where a film grows, even where the methods agree. A rule that we built on such steps called 22 of 50 published cases of selective deposition rightly (44%), where always saying “no selectivity” gets 25. What follows comes from the same states as the rates above. The precursor's uptake is how often an empty site gains it for at least a second. Where the bound molecule stays that long, every collision is assumed to count, less any that a calculated saddle before that state turns back. Otherwise it's the collisions times the chance of its likeliest reaction that leaves its central atom there. It has a range where a product can fall back or carry that atom off, or where the whole molecule, if it ignored its neighbours, would fill most sites but leaves within a second, as the further step that uses that state up takes a second or no time. Where r²SCAN+rVV10 has a by-product leave within that second, its calculated exit is the further step, and gives no range.", "log10_of_the_precursor's_uptake_on_Cu(111)_over_that_on_H-terminated SiC": {"rev-vdW-DF2": [22.2, 15.6], "optB88-vdW": [20.8, 17.7, 15.2]}, "at_250_C": "By r²SCAN+rVV10, on Cu(111) the precursor is taken up by reacting (HfCp(NMe₂)₃ → C₁₁H₂₂HfN₃* + H*, by C–H scission), at about 10^4 s⁻¹. On Cu(111) that holds only if the H that it loses doesn't return, which is unlikely unless it reacts further, as the step is uphill in free energy even with that H gone as H₂. On H-terminated SiC the precursor is taken up by reacting (Si–H* + HfCp(NMe₂)₃ → Si–Hf(C₅H₅)(NMe₂)₂* + HNMe₂), at under 10^-10 s⁻¹. On H-terminated SiC the top is no saddle, so the rate is rough. Its calculated uptake is at least tenfold faster on Cu(111) by all 3 methods."}, "run_times": {"about": "Measured hours of all the calculations that this pair draws on, most of which other records share. A card is a GPU.", "programs": ["dft", "dft", "PET-MAD-S 1.6.0", "dft-python", "simple-dftd3 1.7"], "r²SCAN+rVV10": {"core_hours": 984.62}, "rev-vdW-DF2": {"core_hours": 46.43}, "optB88-vdW": {"core_hours": 42.25}, "HSE06-D3(BJ)": {"core_hours": 10.82}, "ωB97M-V": {"core_hours": 35.72, "card_hours": 0.01}, "searches, and other runs": {"core_hours": 294.44, "card_hours": 0.1}}}